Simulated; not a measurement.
{"formula": "PtSi", "space_group": "Pnma", "property": "relaxed structure and ground state", "method": {"name": "OFR2", "program": "VASP 6.6.1", "in_general": "The crystal is relaxed with density functional theory in VASP, a plane-wave PAW code, using OFR2, a meta-GGA functional that takes the density's Laplacian in place of the orbitals' kinetic energy, with spin. DFT starts from a learned potential's guess (PET-MAD or PET-OMat) where that lies near the starting structure, and from the starting structure too where the guess goes far. A few collinear magnetic orders are tried wherever a moment survives, and the relaxation keeps the starting symmetry unless such an order lowers it. All this is at 0 K, for perfectly ordered crystals, without zero-point energy, spin–orbit coupling, a Hubbard U or long-range dispersion forces. VASP gives the energies, forces and stresses, and our own optimiser moves the atoms and the cell, with the stress corrected for the finite cutoff. In our tests 14 of 17 magnets with up to four atoms gave a result, for 4 to 38 core-hours each, and most larger ones hadn't after three hours on 16 CPUs. Its stress missed its energy's slope by enough to move the volumes of elemental H, Mn and Fe by 4 to 5%, and its forces on Zr were noisy by up to 0.08 eV/Å. Two elements that it doesn't take here converged in it to energies that seem too low by over 0.1 eV per atom, and a compound could do the same.", "caveats": ["In our tests this functional took one or more elements, which it isn't run on, to energies that seem too low by over 0.1 eV per atom. A compound could do the same."]}, "values": {"volume_Å3_per_atom": 14.99, "density_g_per_cm3": 12.36, "formation_energy_eV_per_atom": -0.662, "band_gap_eV": 0.0, "magnetic_order": "none"}, "structure": {"cell": {"a": 5.614, "b": 3.603, "c": 5.928}, "sites": [["Pt", "4c", 0.0057, 0.25, 0.1936], ["Si", "4c", 0.3214, 0.25, 0.9167]], "relaxed_in": "OFR2", "starting_structure": "a measured one from the Crystallography Open Database", "before_relaxation": {"space_group": "Pnma", "cell": {"a": 5.577, "b": 3.587, "c": 5.916}, "sites": [["Pt", "4c", 0.0044, 0.25, 0.1922], ["Si", "4c", 0.323, 0.25, 0.917]]}}, "measured": ["Measured at an unlisted temperature: a = 5.577 Å, b = 3.587 Å and c = 5.916 Å (Graeber et al., Acta Crystallographica B 29, 1991, 1973; COD 2106969). The relaxed volume is 1.3% larger. In the measured cell, the relaxed fractional coordinates put every atom within 0.02 Å of its measured place."], "notes_on_the_results": {"notes": ["Relaxed PtSi: space group Pnma, 8 atoms in the primitive cell, 14.99 Å³ per atom, 12.36 g/cm³", "Neighbours: Pt has 6 Si at 2.42 to 2.65 Å and 4 Pt (2 at 2.89 and 2 at 2.92 Å). Si has 6 Pt at 2.42 to 2.65 Å and 2 Si at 2.87 Å.", "Formation energy: −0.662 eV per atom, from fcc Pt (space group Fm-3m) and Si (space group Fd-3m).", "Magnetism: no moments. No lower state came from starting with parallel spins.", "Band gap (OFR2): none, so it is a metal. Its electrons could fill whole bands, but these overlap the next by at least 1.60 eV. The density of states at the Fermi level, averaged over about 0.1 eV, is 0.24 per eV per atom."]}, "run_times": {"this_calculation": ["VASP, OFR2 single point, 3 runs (8 atoms, light settings): from 98 s (192 k-points) to 3.0 min (192 k-points, spin-polarised) on 4 vCPUs (AMD EPYC), summing to 6.4 min.", "VASP, OFR2 single point (8 atoms, 400 k-points): 96 s on 16 vCPUs (AMD EPYC).", "The learned potential PET-OMat, finite-difference Hessian to precondition DFT's relaxation, 2 runs (8 atoms): 8 to 9 s each on 4 vCPUs.", "VASP, OFR2 relaxation, 2 runs (8 atoms): 4.9 min (160 k-points, 5 steps) and 5.7 min (400 k-points, 4 steps) on 16 vCPUs (AMD EPYC).", "VASP, OFR2 single point with band energies (8 atoms, 400 k-points, bands at 198 k-points): 2.7 min on 16 vCPUs (AMD EPYC).", "Together these used 4.4 vCPU-hours."]}}